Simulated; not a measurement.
{"formula": "FeNi14As", "space_group": "P4/mmm", "property": "electric field gradients and quadrupole couplings", "method": {"name": "r²SCAN", "program": "our DFT code", "known_error": "In our tests on 74 crystals, none a known magnet or with a U, 83 quadrupole couplings lay typically 10% from the measured ones, but small ones can be far off, and in four salts with nearly degenerate d orbitals Fe's Mössbauer splittings were mostly 1.6 to 3 times too large."}, "notes": ["The gradients are for atoms at rest. Vzz is the tensor's principal value of largest size. A coupling is the size of eQVzz/h, for the isotope's tabulated quadrupole moment Q (Stone, IAEA, INDC(NDS)-0833, 2021). A site's number counts its element's sites in the structure's order.", "The gradients are those of the magnetic state, whose order, uneven filling of the orbitals or slight distortion can give a site a gradient or an asymmetry that the structure's symmetry forbids. Where it makes a site's atoms differ, the largest is given. An NQR line leaves out the hyperfine field of that order, which would split it.", "The remaining notes are on the crystal's structure and ground state.", "r²SCAN puts the magnetic metals Cr, Fe and Co too low in energy beside many of their compounds, so one that has been made can seem unstable, most of all where that element is among its competing phases.", "r²SCAN can give a metal moments that are too large, or that the real one lacks, and can choose the wrong order."], "caution": "Some of these results are doubtful; see the notes after them.", "structure": {"cell": {"a": 4.972, "c": 6.973}, "sites": [["Fe", "1a", 0, 0, 0], ["Ni", "1b", 0, 0, 0.5], ["Ni", "1d", 0.5, 0.5, 0.5], ["Ni", "2e", 0, 0.5, 0.5], ["Ni", "2f", 0, 0.5, 0], ["Ni", "8r", 0.2489, 0.2489, 0.2527], ["As", "1c", 0.5, 0.5, 0]], "relaxed_in": "r²SCAN", "starting_structure": "a calculated one from the Alexandria database"}, "values": {"sites": {"Fe": {"Vzz_1e21_V_per_m2": -1.42, "asymmetry": 0.0}, "Ni1": {"Vzz_1e21_V_per_m2": 0.17, "asymmetry": 0.0, "isotope": "61Ni", "quadrupole_coupling_size_MHz": 0.682, "highest_NQR_line_MHz": 0.341}, "Ni2": {"Vzz_1e21_V_per_m2": -2.22, "asymmetry": 0.0, "isotope": "61Ni", "quadrupole_coupling_size_MHz": 8.68, "highest_NQR_line_MHz": 4.34}, "Ni3": {"Vzz_1e21_V_per_m2": 0.84, "asymmetry": 0.81, "isotope": "61Ni", "quadrupole_coupling_size_MHz": 3.31, "highest_NQR_line_MHz": 1.83}, "Ni4": {"Vzz_1e21_V_per_m2": 1.85, "asymmetry": 0.81, "isotope": "61Ni", "quadrupole_coupling_size_MHz": 7.26, "highest_NQR_line_MHz": 4.01}, "Ni5": {"Vzz_1e21_V_per_m2": -0.84, "asymmetry": 0.63, "isotope": "61Ni", "quadrupole_coupling_size_MHz": 3.28, "highest_NQR_line_MHz": 1.75}, "As": {"Vzz_1e21_V_per_m2": -0.51, "asymmetry": 0.0, "Vzz_axis": "along c", "isotope": "75As", "quadrupole_coupling_size_MHz": 3.81, "highest_NQR_line_MHz": 1.91}}}, "ground_state": {"method": "r²SCAN", "program": "our DFT code", "energy_above_hull_meV_per_atom": 42, "magnetic_order": "ferromagnetic"}, "notes_on_the_results": {"notes": ["At As, a coarser mesh of k-points changes the gradient by 17%.", "By Löwdin's projections, As's p orbital along the axis of Vzz holds 1.29 electrons, and the two across it 1.28 each on average. These counts move charge from anions to cations, so they compare only between sites with like neighbours, and to about 0.03 electron. In our tests an imbalance of under 0.2 electron followed the gradient poorly.", "The gradient at Ni1, Ni2, Ni3, Ni4 and Ni5 is less sure than the known error says. In our repeats of gradients over 0.3 × 10²¹ V/m² that passed our other checks, our DFT code's and VASP's sizes differed by over a quarter at 17 of 48 sites of Ni and 12 of 44 of Ir, against 4% of all others.", "At Fe, Ni1, Ni2, Ni3, Ni4 and Ni5, a coarser mesh of k-points may change the gradient by up to a quarter, or by 0.04 × 10²¹ V/m² where it is small.", "Where the asymmetry is near 1, Vzz's sign and axis say little."]}, "run_times": {"this_property": ["Our DFT code, r²SCAN single point with electric field gradients, 2 runs (16 atoms, spin-polarised): 77 s (490 k-points) and 3.6 min (1,134 k-points) on 16 vCPUs (Intel Xeon).", "Our DFT code, r²SCAN single point (16 atoms, 1,210 k-points, spin-polarised): 3.8 min on 16 vCPUs (Intel Xeon).", "Together these used 2.3 vCPU-hours."]}}